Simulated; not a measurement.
{"formula": "SrGeS2", "space_group": "Pm", "property": "Pockels effect", "method": {"name": "r²SCAN perturbation theory for χ⁽²⁾, the Raman tensors, the Born charges and the vibrations at Γ, in a clamped cell at 0 K and at low optical frequency", "program": "The DFT code, with our own scripts for combining those by Veithen, Gonze and Ghosez's formula", "known_error": "In our tests on three crystals whose gaps in r²SCAN are under 1.5 eV, CdSe's r was 0.9 times the measured one, GaAs's 1.4 times, and CuCl's had the wrong sign."}, "notes": ["r is in Voigt's notation, with x along a, y along b and z normal to both. Symmetry gives the entries that aren't listed, and all change sign in the inverted crystal.", "Each largest value is over all polarisations of the light and directions of the field. The field's sense, which isn't given, is the one that makes r positive, and its parts' signs follow that.", "A field E changes the refractive index n by −n³rE/2.", "The electrons' and the ions' parts are given for the six largest entries only."], "values": {"largest_r_pm_per_V": 45.2, "largest_n3r_pm_per_V": 1130, "largest_n3r_over_the_permittivity_along_the_field_pm_per_V": 38.3, "of_the_largest_r": {"light_polarised": "at θ = 83° from z and φ = 45° from x", "field": "at θ = 89° from z and φ = 80° from x", "electrons_part_pm_per_V": 13.9, "ions_part_pm_per_V": 31.4, "clamped_permittivity_along_the_field": 42.5, "vibrations_that_give_most": [{"frequency_cm-1": 125, "part_pm_per_V": 30.1, "kinetic_energy": "80% on S and 17% on Ge"}]}, "of_the_largest_n3r_over_the_permittivity": {"light_polarised": "at θ = 86° from z and φ = 55° from x", "field": "at θ = 90° from z and φ = −156° from x", "refractive_index": 2.977, "r_pm_per_V": 24.5, "electrons_part_pm_per_V": 11.7, "ions_part_pm_per_V": 12.8, "clamped_permittivity_along_the_field": 16.8, "vibrations_that_give_most": [{"frequency_cm-1": 125, "part_pm_per_V": 11.9, "kinetic_energy": "80% on S and 17% on Ge"}]}, "r_pm_per_V": {"r62": 43.7, "r11": 8.21, "r42": 8.09, "r21": 7.72, "r31": -2.46, "r51": 1.81, "r23": 1.68, "r53": -1.47, "r33": -1.09, "r13": 1.03}, "electrons_parts_pm_per_V": {"r62": 12.5, "r11": 4.19, "r42": 3.09, "r21": 8.87, "r31": -1.26, "r51": 1.37}, "ions_parts_pm_per_V": {"r62": 31.2, "r11": 4.02, "r42": 5.0, "r21": -1.15, "r31": -1.2, "r51": 0.44}, "refractive_indices_for_light_polarised": {"at θ = 15° from z and φ = 0° from x": 2.528, "at θ = 75° from z and φ = 180° from x": 2.698, "along b": 3.177}}, "structure": {"cell": {"a": 4.174, "b": 4.06, "c": 5.79, "beta": 106.62}, "sites": [["Sr", "1a", 0, 0, 0], ["Ge", "1b", 0.369, 0.5, 0.4667], ["S", "1a", 0.7091, 0, 0.4406], ["S", "1b", 0.4555, 0.5, 0.873]], "relaxed_in": "r²SCAN", "starting_structure": "a calculated one from the Alexandria database"}, "ground_state": {"method": "r²SCAN", "program": "dft", "energy_above_hull_meV_per_atom": 68, "magnetic_order": "none"}, "notes_on_the_results": {"notes": ["The electrons' response keeps r²SCAN's own gap, which is about 1.1 eV on its k-mesh, though a mesh can miss the band edges. The cell is clamped, as above its acoustic resonances, so the part that a piezoelectric strain adds is left out.", "The product n³r is largest for about the same light and field as r.", "The remaining notes are on the crystal's structure and ground state.", "At its size, the gap in r²SCAN is typically 20 to 40% too narrow, by our tests, and can be under half the real one."]}, "run_times": {"this_property": ["r²SCAN DFPT Raman tensors and χ⁽²⁾ with their ground state (4 atoms, 144 k-points, 1,521-point k-mesh for the density and further k-points of its own for the field's response): 8.6 min on 16 vCPUs (Intel Xeon).", "r²SCAN DFPT Γ-point phonons, permittivity and Born charges with their ground state (4 atoms, 240 k-points, 968-point k-mesh for the density and further k-points of its own for the field's response): 38 s on 16 vCPUs (AMD EPYC).", "Together these used 2.4 vCPU-hours."]}}